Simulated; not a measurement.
{"formula": "MoSeS", "space_group": "P-6m2", "property": "point defect", "of": {"defect": "Pm on Mo's site", "site": ["Mo", "1a", 0, 0, 0]}, "method": {"name": "HSE06 supercell at one k-point, with the atoms held where r²SCAN+rVV10 left them after a search in PBEsol, and corrected for its size, with the 4f electrons of Pm held in the core, as many as Pm³⁺ has", "program": "VASP 6.6.1, with our DFT code for the band gap and the permittivities, and pydefect 0.10.1 for the correction", "known_error": "This sort of defect wasn't checked systematically, but donors' levels deeper than 0.1 eV were 0.3 eV from measured ones on average, and anion vacancies' 0.5 eV; any level at which the 4f shell of Pm gains or loses an electron is missing, and so is any charge that needs one."}, "notes": ["The 4f electrons of Pm are held in the core, so any band edge, level or trapping that they would bring is left out.", "No charge more negative than −1 was calculated, though it may reach one, so a level may be missing. This Pm has three valence electrons fewer than the Mo that it replaces, so the defect could take electrons as far as a charge of −3, and may well have further acceptor levels. Only the nearest neighbours are listed, so longer bonds may be left out.", "A shallow level's depth isn't the hybrid's own, since the model takes its mass and permittivity from the study in r²SCAN."], "caution": "Some of these results are doubtful; see the notes after them.", "values": {"host_band_gap_eV": 0.99, "stable_charges": [0, -1], "further_charges_may_be_stable": true, "transition_levels": [{"charges": "0/-1", "above_valence_band_eV": 0.08, "below_conduction_band_eV": 0.91, "kind": "shallow acceptor"}]}, "structure": {"cell": {"a": 3.237, "c": 12.766}, "sites": [["Mo", "1a", 0, 0, 0], ["Mo", "1d", "1/3", "2/3", 0.5], ["Se", "2g", 0, 0, 0.3683], ["S", "2h", "1/3", "2/3", 0.1204]], "relaxed_in": "r²SCAN+rVV10", "starting_structure": "a calculated one from the Alexandria database"}, "ground_state": {"method": "r²SCAN+rVV10", "program": "our DFT code", "energy_above_hull_meV_per_atom": 13, "magnetic_order": "none"}, "notes_on_the_results": {"notes": ["Charges from +1 to −1 were calculated, in a supercell of 54 atoms whose images lie 9.7 Å apart. There, at one mean-value k-point, away from Γ, VASP relaxed ten defect structures with PBEsol, and then, with r²SCAN+rVV10, the best at each charge that the defect held. A relaxation stops, often at its first step in the second functional, once it is predicted to gain under 4 meV more in the first or 8 meV in the second, and that gain is counted. One that runs out of steps may have up to 50 meV left. The size correction (after Kumagai and Oba) uses a static permittivity of 6.4 to 15.8 by axis. Of two sites it is on the one that is lowest at a charge of −1, by 1.48 eV in PBEsol. Its other charges were started only there, and on another site its levels may differ.", "VASP then ran HSE06 on two of the defect's structures and on the perfect cell, with the atoms held. Those are the states that were stable in r²SCAN or might become so, and the hybrid hasn't tested any other charge. The valence-band top is the perfect cell's highest level, moved by r²SCAN's step from its k-point to the true top, and the gap of 1.0 eV is HSE06's by our DFT code.", "As the Fermi level rises through the gap, the defect's charge goes from 0 to −1. (0/−1) is shallow: no deeper state of its hole was found, and a hydrogen-like model with a calculated band mass of 0.82 free-electron masses binds it by roughly 0.081 eV. No positive state was found to be stable in the gap.", "Counting from the valence-band top, the study from r²SCAN+rVV10's energies, in the same gap, has (0/−1) shallow, about 0.081 eV from the valence-band top by a hydrogen-like model.", "At a charge of −1, it has 6 S at 2.66 Å, where Mo had 6 S at 2.42 Å.", "The remaining notes are on the crystal's structure and ground state.", "At its size, the gap in r²SCAN+rVV10 is typically 20 to 40% too narrow, by our tests, and can be under half the real one."]}, "run_times": {"this_property": ["Our DFT code, r²SCAN single point, 2 runs (6 atoms): 5 s (98 k-points) and 7 s (432 k-points) on 4 vCPUs (AMD EPYC).", "Our DFT code, r²SCAN single point with band energies, 3 runs (6 atoms): from 6 s (300 k-points, bands at 13 k-points) to 13 s (300 k-points, bands at 124 k-points) on 4 vCPUs (AMD EPYC), summing to 30 s.", "Our DFT code, HSE06 single point with band energies (6 atoms, 243 k-points, bands at 2 k-points): 40 s on 16 vCPUs (AMD EPYC).", "Our DFT code, HSE06 single point (6 atoms, 243 k-points): 28 s on 16 vCPUs (AMD EPYC).", "Our DFT code, r²SCAN DFPT Γ-point phonons, permittivity and Born charges with their ground state (6 atoms, 300 k-points, further k-points of its own for the field's response): 24 s on 16 vCPUs (AMD EPYC).", "pydefect, finite-size charge corrections, 12 runs: 2 to 3 s each on 4 vCPUs (AMD EPYC), summing to 32 s.", "Its runs, timed or not, include those on the perfect crystal, and the semilocal search for the defect's structures."]}}